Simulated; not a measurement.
{"formula": "Hf4NiSi", "space_group": "I422", "property": "Bader charges", "method": {"name": "r²SCAN, with Bader's analysis of the density", "program": "our DFT code", "known_error": "In our tests on over 100 crystals, our DFT code's and VASP's mean charges of an element differed by 0.01 e in the median, and by about 0.3 e at most, in perchlorates, where our DFT code's match a calculation with all the electrons."}, "notes": ["A Bader charge is not an oxidation state: in a salt it's usually smaller, and in an alloy it also counts how the atoms share the space.", "Our own script averages the atoms' charges, and gives any maximum of the density on a bond between two like atoms of a non-metal or metalloid to those atoms.", "Electrons between the atoms, as in an electride, count as an atom's unless the density has a maximum there.", "The values leave out spin–orbit coupling."], "caution": "The crystal's structure or ground state is in some doubt; see the notes after the results.", "structure": {"cell": {"a": 6.413, "c": 5.326}, "sites": [["Hf", "8j", 0.1613, 0.6613, 0.25], ["Ni", "2a", 0, 0, 0], ["Si", "2b", 0, 0, 0.5]], "relaxed_in": "r²SCAN", "starting_structure": "a calculated one from the Alexandria database"}, "values": {"mean_charges_e": {"Hf": 0.83, "Ni": -1.48, "Si": -1.82}, "mean_basin_volumes_Å3": {"Hf": 17.7, "Ni": 17.8, "Si": 20.9}}, "ground_state": {"method": "r²SCAN", "program": "our DFT code", "energy_above_hull_meV_per_atom": 54, "magnetic_order": "none"}, "notes_on_the_results": {"notes": ["The remaining notes are on the crystal's structure and ground state.", "Another structure of this formula, one from Alexandria in space group P4/mcc, lies 14 meV per atom below the crystal."]}, "run_times": {"this_property": ["Our DFT code, r²SCAN single point with Bader charges (6 atoms, 768 k-points): 54 s on 4 vCPUs (Intel Xeon)."]}}